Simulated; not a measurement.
{"formula": "Mg4VRh5", "space_group": "P4/mmm", "property": "magnetic ground state among collinear orders", "method": {"name": "r²SCAN", "program": "dft", "known_error": "On metals of V to Ni other than oxides and halides in our tests, it told rightly whether a magnet has a net moment or is an antiferromagnet in 82 of 96, made strong magnets' net moments 14% too large on average, and gave moments to 13 of 22 that have no magnetic order. Its competing phases and elements may have used any of our builds. Put on one zero, their energies agreed within 0.13 meV per atom in nine of ten, but about one magnetic run in fifty ended in another state."}, "notes": ["The moments are spins alone, and a site's is that within a sphere whose radius is about 0.4 of its atom's shortest bond.", "The polarisation is averaged over about 0.1 eV.", "Moments that are too large can reverse the polarisation's sign, as they do in iron.", "In our tests r²SCAN made most magnetic metals' net moments too large, a few by over half. A weak moment can be several times too large, and even a large one may not be real."], "caution": "Some of these results are doubtful; see the notes after them.", "structure": {"cell": {"a": 3.06, "c": 15.469}, "sites": [["Mg", "2g", 0, 0, 0.2016], ["Mg", "2g", 0, 0, 0.3999], ["V", "1a", 0, 0, 0], ["Rh", "1d", 0.5, 0.5, 0.5], ["Rh", "2h", 0.5, 0.5, 0.0911], ["Rh", "2h", 0.5, 0.5, 0.2987]], "relaxed_in": "r²SCAN", "starting_structure": "a calculated one from the Alexandria database"}, "values": {"magnetic_order": "ferromagnetic", "kind_of_order_is_decided_in_this_method": false, "net_moment_μB_per_formula_unit": 0.5, "magnetisation_T": 0.04, "site_moments_μB": {"V": 0.52}, "spin_polarisation_at_fermi_level_percent": 22, "list_of_orders": [{"order": "parallel spins", "energy_meV_per_magnetic_atom": 0}, {"order": "spins opposed in none of the V–V pairs at 3.06 Å and all at 15.47 Å", "energy_meV_per_magnetic_atom": 1.5}, {"order": "spins opposed in all of the V–V pairs at 3.06 Å and none at 15.47 Å (0.4 μB on V)", "energy_meV_per_magnetic_atom": 9.6}, {"order": "spins opposed in all of the V–V pairs at 3.06 Å and half at 15.47 Å (0.4 μB on V)", "energy_meV_per_magnetic_atom": 11.9}]}, "ground_state": {"method": "r²SCAN", "program": "dft", "energy_above_hull_meV_per_atom": 43}, "notes_on_the_results": {"notes": ["By their coarse meshes of k-points, the list's energies can be several meV off.", "The magnetic order is undecided, since the lowest states are too close to rank with confidence. One of them has opposed spins and no net moment, and the values are for another.", "This is the lowest state found from nine collinear starts. The list's distances and energies, per V, are from rougher runs with fewer k-points, on the structure relaxed from parallel spins. With the full k-points, and relaxed only where that promised a gain, the best other state lies 0.9 meV per V higher. The list leaves out further states, from +13.9 up."]}}